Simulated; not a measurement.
{"formula": "CsNa2VO4", "space_group": "I-42m", "property": "spin–orbit splittings at the band edges", "method": {"name": "r²SCAN with spin–orbit coupling", "program": "dft", "known_error": "In our tests on 11 semiconductors with no atom heavier than tellurium, r²SCAN's split-off energies were typically 5% under the measured ones (in Carrier and Wei, arXiv:cond-mat/0403409), while its gaps are usually too narrow, and its spin splittings have had only one test against measurement (Sakano et al., arXiv:1205.3005)."}, "notes": ["The bands, and so the gap, were made self-consistent with spin–orbit coupling, with no atom moved.", "Coordinates of k are in the reciprocal axes of the conventional cell.", "The remaining notes are on the crystal's structure and ground state.", "In a chromate or an alkali metal's vanadate, the gap in r²SCAN can be too wide, as four were by 15 to 23% in our tests."], "structure": {"cell": {"a": 5.878, "c": 7.737}, "sites": [["Cs", "2a", 0, 0, 0], ["Na", "4d", 0, 0.5, 0.25], ["V", "2b", 0, 0, 0.5], ["O", "8i", 0.1674, 0.1674, 0.3695]], "relaxed_in": "r²SCAN", "starting_structure": "a calculated one from the Alexandria database"}, "values": {"r²SCAN_gap_without_the_coupling_eV": 3.98, "r²SCAN_gap_with_the_coupling_eV": 3.94, "valence_top_at": "Γ", "conduction_bottom_at": "zone-boundary point k = (0, 0, 1)", "valence_spin_splitting_meV": 0, "valence_spin_splitting_coefficient_α_eV_Å": "under 0.05", "conduction_spin_splitting_meV": 0, "conduction_spin_splitting_coefficient_α_eV_Å": "under 0.05"}, "ground_state": {"method": "r²SCAN", "program": "dft", "energy_above_hull_meV_per_atom": 31, "magnetic_order": "none"}, "notes_on_the_results": {"notes": ["Without the coupling, neither edge is a threefold level that lies clear of the other bands, so no split-off energy is given.", "Spins at the valence edge: the band's two branches lie within 1 meV of each other. Near Γ they have no splitting that is linear in k, or one with a coefficient under 0.05 eV Å. The fit gives about 0.006, which is too small to be resolved here.", "Spins at the conduction edge: the band's two branches lie within 1 meV of each other. Near the zone-boundary point k = (0, 0, 1) they have no splitting that is linear in k, or one with a coefficient under 0.05 eV Å. The fit gives about 0.006, which is too small to be resolved here."]}, "run_times": {"this_property": ["r²SCAN+SOC single point with band energies (8 atoms, 75 k-points, with a search for the band edges over many further k-points): 8 s on 16 vCPUs (AMD EPYC)."]}}